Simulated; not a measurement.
{"property": "core-level binding energies and their shifts (XPS)", "surface": "bare NiSi(010), in the setting Pnma, whose b is the shortest axis", "species": "AlMe2(OiPr) (isopropoxodimethylaluminium), after a reaction on the surface. It is split into C4H10AlO (bonded to the surface's Ni and Si) and CH3 (bonded to the surface's Si). Within the adsorbate 1 Al–C bond opened.", "structure_from": "r²SCAN+rVV10 in our DFT code relaxed it, after a search with a learned potential. That search was for the whole adsorbate and met this product on the way, so other products may lie lower, and the barrier to it wasn't calculated. In that functional it lies at -3.64 eV from the clean slab and the free adsorbate.", "series": ["Core levels of the products of the adsorption of compounds of Al on bare NiSi(010), in the setting Pnma, whose b is the shortest axis, changing the ligands", "Core levels of the products of the adsorption of AlMe2(OiPr) on bare silicides and aluminides, changing the compound"], "slab": "The slab was cut from the bulk crystal, with 5 atomic layers. The lowest 2 are held at the bulk's places. Its pattern was then repeated in a wider cell. Here its cell has 80 Ni, 80 Si, Al, 5 C, 13 H and O in all, on 2.26 nm², which makes 0.44 of the added species per nm². This five-layer slab takes a (1×2) distortion of up to 0.5 Å, which is calculated and not a measured one, and an adsorbate can change it. The clean face is metastable, as a rearranged form of a slab of 80 atoms lies about 0.1 eV lower in r²SCAN+rVV10.", "definition": "A binding energy is the energy that takes one electron out of that atom's core shell, with the other electrons relaxed and the nuclei held, as in the main line of an X-ray photoelectron spectrum (XPS). It counts from the Fermi level. For a shift from a gas, the clean face's work function is added. A shift is this line less the other, so that a positive one is a higher binding energy. Its initial-state part is the change in the depth of the shell's Kohn–Sham level without a hole, and its final-state part is the rest, which is negative where the hole is better screened. Satellites, multiplets and vibrations are left out.", "method": "Plane-wave PAW DFT in VASP 6.6.1, in r²SCAN, RPBE and PBEsol, all on that one structure, with a cutoff of 450 eV, real-space projectors, Gaussian smearing of 0.15 eV, a shifted 2×2 mesh, and the Coulomb kernel cut off across the vacuum. The PAW files are Ni, Si_GW, Al_GW, C, H and O. Each energy is the difference of two self-consistent total energies, with and without the hole (ΔSCF). The hole is spherical and has no spin, and the rest of the core is frozen. The runs have no spin. The electron goes to the Fermi level. Our own classical correction, for a charge and its mirror image with the calculated dipole, takes out the repulsion of the hole's periodic images. Charges are Bader's, from critic2, and count the hole's own. They're only a rough guide to a shift, since a hole makes its atom's basin swell, and the border between two atoms of one element moves easily. So a species' gain of Bader electrons overstates what the hole draws from the slab, most of all where its atom is bonded to the surface. A bond here is a distance within about 0.4 Å of the sum of two covalent radii. For H that is 0.3 Å, so a line's fragment may be named without an H that bridges to the surface.", "scale": "The calculation gives only differences, so each functional is made to match one measured line of each element, which no shift depends on: Al 2p3/2 at 72.7 eV from the Fermi level in aluminium (as given by Preobrajenski et al., 2021); O 1s at 539.9 eV in H2O gas (as given by Ozaki et al., 2016); C 1s at 290.84 eV in CH4 gas (as given by Wang and Chong, 2025); Ni 2p3/2 at 852.8 eV from the Fermi level in NiAl (as given by Hsu et al., 1988); Si 2p3/2 at 107.1 eV in SiH4 gas (our estimate from the 107.3 eV that Ozaki et al., 2016 give for Si 2p, which we take for the doublet's centre).", "known_errors": "Our lab check was on faces of metals, clean and with atoms or small molecules. r²SCAN missed 19 measured shifts of the substrate's own top atoms by 0.07 eV on average, or 20% of their mean size (RPBE by 0.06 eV and PBEsol by 0.06 eV), and by 0.1 at most, and had the right sign in 15 of the 15 of 0.2 eV or more. It missed 34 binding energies by 0.20 eV on average, or 0.05% (RPBE by 0.26 eV and PBEsol by 0.27 eV), and by 0.7 at most. In a change of those from one species or surface to another it missed by 0.29 eV, or 23% of the changes' mean size. That met our own marks. It had no case like this one, with such a species on this sort of substrate, so these values' errors may be larger. The scale of Al and Ni is set in a metallic crystal, and carries over to other materials less well. On such scales r²SCAN's binding energies of gases were off from measurements by -0.1 to +0.1 eV for Sn, -1.2 to -0.3 eV for Ti, -1.1 to -0.3 eV for Cr, +0.3 to +0.4 eV for Fe and +0.2 to +0.9 eV for Co (at most 0.3%), and no other element was tested. A distance between such a line and another element's has that error too, and shifts between like compounds should be surer. On the molecules by which we chose the PAW files, r²SCAN's shifts differed on average from those of all-electron PySCF, whose whole core relaxes, by 0.15 eV for Al (6%; 6 molecules; 0.09 eV in the final-state part alone), 0.03 eV for O (2%; 8 molecules; 0.05 eV in the final-state part alone), 0.05 eV for C (1%; 10 molecules; 0.03 eV in the final-state part alone), 0.08 eV for Ni (8%; 3 molecules; 0.23 eV in the final-state part alone) and 0.18 eV for Si (7%; 6 molecules; 0.11 eV in the final-state part alone). In tests on Al, Cu or Ru, a line moved by 0.02 eV on average and 0.07 at most with the holes twice as far apart, at the same coverage (6 holes, in PBEsol); by 0.01 eV on average and 0.02 at most with a finer k-mesh (6 holes, in PBEsol); by 0.04 eV on average and 0.14 at most with a cutoff of 600 eV and exact projectors (6 holes, in r²SCAN). At the top of a tall species the holes' distance moved one by 0.11 eV. No thicker slab of a metal was tested. No shift of a surface species from a free molecule was checked against measurements, and such a one also has the error of the face's vacuum level. The lines are for this coverage, and include the field of the species in the other cells. In three PBEsol tests outside metals, a quarter of the coverage moved a line by 0.14 to 0.37 eV, or 14 to 27% of the species' change to the vacuum level. A line also depends on its structure: bonds 0.02 Å shorter moved one molecule's Hf 4f by 0.22 eV.", "substrate": {"about": "Its own lines are of a hole in a supercell of 96 atoms of the bulk crystal, at the slab's calculated lattice. The scales' crystals have lattices of their own, so even a pure metal's line can differ a little from the one that sets its scale.", "binding_energy_eV": {"Ni 2p3/2": {"r²SCAN": 853.74, "RPBE": 853.68, "PBEsol": 853.66}, "Si 2p3/2": {"r²SCAN": 99.57, "RPBE": 99.68, "PBEsol": 99.77}}, "clean_face's_work_function_eV": {"r²SCAN": 4.72, "RPBE": 4.54, "PBEsol": 4.73}, "work_function_with_the_species_in_r²SCAN_eV": 4.28}, "lines": [{"line": "Al 2p3/2", "atom": "Al1", "which_is": "Al in C4H10AlO, bonded to O and C, and to Ni and Si of the surface", "atoms_like_it_with_itself": 1, "bond_lengths_ang": {"O": [1.94], "C": [1.97], "surface Ni": [2.43], "surface Si": [2.51]}, "height_over_the_clean_face's_outermost_heavy_atom_ang": 1.5, "binding_energy_eV": {"r²SCAN": 72.86, "RPBE": 72.9, "PBEsol": 72.87}, "shifts": [{"from": "free AlMe2(OiPr)'s Al bonded to O and 2 C", "eV": {"r²SCAN": -1.86, "RPBE": -1.91, "PBEsol": -1.77}, "initial-state_part_in_r²SCAN_eV": 1.46, "final-state_part_in_r²SCAN_eV": -3.32}], "in_r²SCAN": {"bader_charge_without_and_with_the_hole_e": [2.08, 1.2], "species'_gain_of_bader_electrons_with_the_hole": 1.71, "correction_for_the_hole's_images_already_included_eV": 0.0}}, {"line": "O 1s", "atom": "O2", "which_is": "O in C4H10AlO, bonded to C and Al, and to Si of the surface", "atoms_like_it_with_itself": 1, "bond_lengths_ang": {"C": [1.49], "Al": [1.94], "surface Si": [1.76]}, "height_over_the_clean_face's_outermost_heavy_atom_ang": 1.6, "binding_energy_eV": {"r²SCAN": 532.54, "RPBE": 532.46, "PBEsol": 532.61}, "shifts": [{"from": "free AlMe2(OiPr)'s O bonded to C and Al", "eV": {"r²SCAN": 0.46, "RPBE": 0.3, "PBEsol": 0.42}, "initial-state_part_in_r²SCAN_eV": 2.97, "final-state_part_in_r²SCAN_eV": -2.51}], "in_r²SCAN": {"bader_charge_without_and_with_the_hole_e": [-1.47, -0.9], "species'_gain_of_bader_electrons_with_the_hole": 0.45, "correction_for_the_hole's_images_already_included_eV": -0.01}}, {"line": "C 1s", "atom": "C3", "which_is": "C in CH3, bonded to 3 H, and to Si of the surface", "atoms_like_it_with_itself": 1, "bond_lengths_ang": {"H": [1.09, 1.09, 1.09], "surface Si": [1.89]}, "height_over_the_clean_face's_outermost_heavy_atom_ang": 1.9, "binding_energy_eV": {"r²SCAN": 283.59, "RPBE": 283.64, "PBEsol": 283.66}, "shifts": [{"from": "free AlMe2(OiPr)'s C bonded to 3 H and Al", "eV": {"r²SCAN": -1.27, "RPBE": -1.39, "PBEsol": -1.29}, "initial-state_part_in_r²SCAN_eV": 1.19, "final-state_part_in_r²SCAN_eV": -2.46}], "in_r²SCAN": {"bader_charge_without_and_with_the_hole_e": [-0.68, -1.4], "species'_gain_of_bader_electrons_with_the_hole": 0.42, "correction_for_the_hole's_images_already_included_eV": -0.01}}, {"line": "C 1s", "atom": "C4", "which_is": "C in C4H10AlO, bonded to H, O and 2 C", "atoms_like_it_with_itself": 1, "bond_lengths_ang": {"H": [1.09], "O": [1.49], "C": [1.51, 1.51]}, "height_over_the_clean_face's_outermost_heavy_atom_ang": 2.9, "binding_energy_eV": {"r²SCAN": 286.84, "RPBE": 286.75, "PBEsol": 286.79}, "shifts": [{"from": "free AlMe2(OiPr)'s C bonded to H, O and 2 C", "eV": {"r²SCAN": -0.34, "RPBE": -0.5, "PBEsol": -0.42}, "initial-state_part_in_r²SCAN_eV": 1.7, "final-state_part_in_r²SCAN_eV": -2.04}], "in_r²SCAN": {"bader_charge_without_and_with_the_hole_e": [0.44, -0.62], "species'_gain_of_bader_electrons_with_the_hole": 0.46, "correction_for_the_hole's_images_already_included_eV": -0.03}}, {"line": "C 1s", "atom": "C5", "which_is": "C in C4H10AlO, bonded to 3 H and Al", "atoms_like_it_with_itself": 1, "bond_lengths_ang": {"H": [1.09, 1.09, 1.09], "Al": [1.97]}, "height_over_the_clean_face's_outermost_heavy_atom_ang": 3.3, "binding_energy_eV": {"r²SCAN": 283.31, "RPBE": 283.41, "PBEsol": 283.43}, "shifts": [{"from": "free AlMe2(OiPr)'s C bonded to 3 H and Al", "eV": {"r²SCAN": -1.54, "RPBE": -1.62, "PBEsol": -1.51}, "initial-state_part_in_r²SCAN_eV": 0.59, "final-state_part_in_r²SCAN_eV": -2.13}], "in_r²SCAN": {"bader_charge_without_and_with_the_hole_e": [-0.71, -1.34], "species'_gain_of_bader_electrons_with_the_hole": 0.48, "correction_for_the_hole's_images_already_included_eV": -0.05}}, {"line": "C 1s", "atom": "C6", "which_is": "C in C4H10AlO, bonded to 3 H and C", "atoms_like_it_with_itself": 2, "bond_lengths_ang": {"H": [1.09, 1.09, 1.09], "C": [1.51]}, "height_over_the_clean_face's_outermost_heavy_atom_ang": 3.2, "binding_energy_eV": {"r²SCAN": 284.98, "RPBE": 285.0, "PBEsol": 284.93}, "shifts": [{"from": "free AlMe2(OiPr)'s C bonded to 3 H and C", "eV": {"r²SCAN": -0.59, "RPBE": -0.72, "PBEsol": -0.66}, "initial-state_part_in_r²SCAN_eV": 1.29, "final-state_part_in_r²SCAN_eV": -1.88}], "in_r²SCAN": {"bader_charge_without_and_with_the_hole_e": [-0.02, -1.12], "species'_gain_of_bader_electrons_with_the_hole": 0.34, "range_of_the_like_atoms'_initial-state_shifts_from_this_one_eV": [0.0, 0.28], "correction_for_the_hole's_images_already_included_eV": -0.05}}, {"line": "Ni 2p3/2", "atom": "Ni7", "which_is": "surface Ni bonded to 4 Si, and to Al of the species", "atoms_like_it_with_itself": 1, "bond_lengths_ang": {"Si": [2.23, 2.23, 2.25, 2.34], "species Al": [2.43]}, "height_over_the_clean_face's_outermost_heavy_atom_ang": -0.1, "binding_energy_eV": {"r²SCAN": 853.27, "RPBE": 853.23, "PBEsol": 853.21}, "shifts": [{"from": "the substrate's own line", "eV": {"r²SCAN": -0.47, "RPBE": -0.45, "PBEsol": -0.46}, "initial-state_part_in_r²SCAN_eV": -0.62, "final-state_part_in_r²SCAN_eV": 0.15}], "in_r²SCAN": {"bader_charge_without_and_with_the_hole_e": [-0.94, -0.51], "correction_for_the_hole's_images_already_included_eV": 0.0}}, {"line": "Si 2p3/2", "atom": "Si8", "which_is": "surface Si bonded to 4 Ni and Si, and to O of the species", "atoms_like_it_with_itself": 1, "bond_lengths_ang": {"Ni": [2.25, 2.37, 2.37, 2.38], "Si": [2.48], "species O": [1.76]}, "height_over_the_clean_face's_outermost_heavy_atom_ang": 0.1, "binding_energy_eV": {"r²SCAN": 100.03, "RPBE": 100.09, "PBEsol": 100.18}, "shifts": [{"from": "the substrate's own line", "eV": {"r²SCAN": 0.46, "RPBE": 0.41, "PBEsol": 0.42}, "initial-state_part_in_r²SCAN_eV": 0.29, "final-state_part_in_r²SCAN_eV": 0.17}], "in_r²SCAN": {"bader_charge_without_and_with_the_hole_e": [0.91, 0.22], "correction_for_the_hole's_images_already_included_eV": 0.0}}, {"line": "Si 2p3/2", "atom": "Si9", "which_is": "surface Si bonded to 4 Ni and Si, and to Al of the species", "atoms_like_it_with_itself": 1, "bond_lengths_ang": {"Ni": [2.27, 2.41, 2.43, 2.45], "Si": [2.53], "species Al": [2.51]}, "height_over_the_clean_face's_outermost_heavy_atom_ang": 0.2, "binding_energy_eV": {"r²SCAN": 98.7, "RPBE": 98.84, "PBEsol": 98.99}, "shifts": [{"from": "the substrate's own line", "eV": {"r²SCAN": -0.87, "RPBE": -0.84, "PBEsol": -0.77}, "initial-state_part_in_r²SCAN_eV": -0.73, "final-state_part_in_r²SCAN_eV": -0.14}], "in_r²SCAN": {"bader_charge_without_and_with_the_hole_e": [-0.25, -0.86], "correction_for_the_hole's_images_already_included_eV": 0.0}}, {"line": "Si 2p3/2", "atom": "Si10", "which_is": "surface Si bonded to 4 Ni and Si, and to C of the species", "atoms_like_it_with_itself": 1, "bond_lengths_ang": {"Ni": [2.23, 2.41, 2.47, 2.49], "Si": [2.5], "species C": [1.89]}, "height_over_the_clean_face's_outermost_heavy_atom_ang": 0.2, "binding_energy_eV": {"r²SCAN": 99.32, "RPBE": 99.42, "PBEsol": 99.53}, "shifts": [{"from": "the substrate's own line", "eV": {"r²SCAN": -0.25, "RPBE": -0.26, "PBEsol": -0.24}, "initial-state_part_in_r²SCAN_eV": -0.36, "final-state_part_in_r²SCAN_eV": 0.11}], "in_r²SCAN": {"bader_charge_without_and_with_the_hole_e": [0.96, 0.01], "correction_for_the_hole's_images_already_included_eV": 0.0}}], "agreement_of_the_functionals": {"shifts_whose_sign_they_agree_on": 10, "shifts_whose_sign_they_disagree_on": 0, "their_mean_span": "0.10 eV, or 12% of the shifts' mean size"}, "clean_face's_top_atoms'_binding_energies_in_r²SCAN_eV": ["Si bonded to 4 Ni and Si, 0.0 Å deep: 98.99", "Ni bonded to 4 Si, 0.0 Å deep: 852.90", "Si bonded to 5 Ni, 0.0 Å deep: 99.49", "Ni bonded to 5 Si, 0.1 Å deep: 852.82", "Ni bonded to 6 Si, 1.4 Å deep: 853.49", "Si bonded to 6 Ni and Si, 1.7 Å deep: 99.35", "Ni bonded to 6 Si, 2.0 Å deep: 853.55"], "structure": {"about": "In Å, with z along the outward normal. The atoms with lines are numbered, and the rest of the species and the slab's nearest atoms follow.", "cell_ang": [[15.057, 0.0, 0.0], [-1.294, 15.001, 0.0], [0.0, 0.0, 21.0]], "atoms": ["Al1 0.00 0.00 0.00", "O2 1.08 -1.60 0.15", "C3 -1.94 -3.00 0.45", "C4 1.86 -1.81 1.40", "C5 -0.58 0.38 1.84", "C6 1.95 -3.29 1.71", "Ni7 -1.85 0.03 -1.58", "Si8 1.72 -2.05 -1.42", "Si9 1.48 1.56 -1.30", "Si10 -2.02 -2.17 -1.24", "H -0.94 -3.39 0.66", "H -2.64 -3.83 0.49", "H -2.21 -2.28 1.22", "H -1.38 1.13 1.80", "H 0.23 0.80 2.44", "H -0.97 -0.50 2.36", "C 3.20 -1.13 1.30", "H 3.70 -1.15 2.27", "H 3.11 -0.09 0.98", "H 3.87 -1.67 0.60", "H 1.25 -1.32 2.16", "H 0.96 -3.75 1.76", "H 2.54 -3.82 0.95", "H 2.44 -3.42 2.68", "Ni 3.96 -1.83 -1.48", "Si -3.34 0.04 -3.23", "Si -0.20 0.67 -2.97", "Ni 1.50 3.82 -1.48", "Si -3.07 2.03 -1.57", "Ni 1.99 -0.21 -2.89", "Ni 2.74 -4.19 -1.63", "Ni -0.16 -1.66 -2.82", "Ni 3.28 2.06 -2.82", "Ni -4.21 -1.25 -1.62", "Ni -0.80 2.43 -1.55", "Ni -1.44 -3.94 -2.87", "Si 0.82 -3.83 -2.90", "Si -3.64 -3.10 -2.91", "Si -1.69 -5.87 -1.52", "Si 3.99 -3.19 -3.20", "Ni -1.61 -0.24 -4.69", "Si 0.12 3.73 -3.17", "Si 6.10 -2.80 -1.54", "Si 1.27 -1.73 -4.67", "Ni -5.34 -3.62 -1.53", "Ni 0.50 -5.55 -1.51", "Si 1.81 1.25 -4.68", "Ni 6.16 -0.46 -1.61"]}, "run_times": ["the ground state of a slab in VASP, in PBEsol and then RPBE and then r²SCAN (180 atoms): 2,097 s on 32 vCPUs (AMD EPYC).", "a core hole of a slab in VASP, in PBEsol and then RPBE and then r²SCAN, 10 runs (180 atoms): 1,598 to 3,085 s each on 32 vCPUs (AMD EPYC, Intel Xeon)."]}